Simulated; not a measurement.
{"formula": "Na4BaSi2Se6", "space_group": "C2", "property": "band gap under pressure", "method": {"name": "r²SCAN+rVV10, from cells of slightly less and more volume with the shape and atoms relaxed, at 0 K", "program": "dft", "known_error": "In our tests of r²SCAN on nine mostly stiff crystals without moments, the gap's dE/d ln V was on average 1.0 eV from the measured one and its dE/dP 7 meV per GPa, though a soft crystal's error per GPa can be many times that."}, "notes": ["The remaining notes are on the crystal's structure and ground state.", "The gap in r²SCAN+rVV10 is typically 20 to 30% too narrow, by our tests."], "values": {"gap_slope_with_pressure_meV_per_GPa": -47.2, "gap_slope_with_log_volume_eV": 1.3, "least_direct_gap_slope_with_log_volume_eV": 1.13, "hydrostatic_bulk_modulus_GPa": 27.6}, "structure": {"cell": {"a": 7.19, "b": 12.398, "c": 7.962, "beta": 107.83}, "sites": [["Na", "2a", 0, 0, 0], ["Na", "2a", 0, 0.3192, 0], ["Na", "2a", 0, 0.6563, 0], ["Na", "2b", 0, 0.4909, 0.5], ["Ba", "2b", 0, 0.1584, 0.5], ["Si", "4c", 0.0506, 0.8259, 0.6555], ["Se", "4c", 0.2176, 0.836, 0.2498], ["Se", "4c", 0.2196, 0.6691, 0.752], ["Se", "4c", 0.2502, 0.9712, 0.7544]], "relaxed_in": "r²SCAN+rVV10", "starting_structure": "a calculated one from the Open Quantum Materials Database"}, "ground_state": {"method": "r²SCAN+rVV10", "program": "dft", "energy_above_hull_meV_per_atom": 0, "band_gap_eV": 3.04, "magnetic_order": "none"}, "notes_on_the_results": {"notes": ["With 2% less and more volume (steps of 0.02 in ln V), and the shape and atoms relaxed, the pressure changes by +0.58 and −0.52 GPa, which is a bulk modulus of 27.6 GPa. Each 1% of volume changes a by 0.33%, b by 0.35% and c by 0.33%, and the angles too.", "The r²SCAN+rVV10 gap changes by −27 meV when squeezed and by +26 meV when stretched, so dE/d ln V is 1.30 eV and dE/dP is −47.2 meV per GPa.", "The least direct gap changes by −23 meV when squeezed and by +22 meV when stretched, so its dE/d ln V is 1.13 eV and its dE/dP is −40.9 meV per GPa."]}, "run_times": {"this_property": ["r²SCAN+rVV10 relaxation in a fixed cell, 9 runs (13 atoms, 108 k-points): from 24 s (3 steps) to 1.9 min (5 steps) on 16 vCPUs (Intel Xeon), summing to 7.7 min.", "r²SCAN+rVV10 single point with band energies, 3 runs (13 atoms, 30 k-points, bands at 60 k-points): 12 to 22 s each on 16 vCPUs (Intel Xeon), summing to 47 s.", "Together these used 2.3 vCPU-hours."]}}